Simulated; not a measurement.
{"formula": "Y4HfIr5", "space_group": "P4/mmm", "property": "orbital make-up of the electronic states", "method": {"name": "r²SCAN, with Löwdin's projections of the states", "program": "our DFT code", "known_error": "In our tests on 61 crystals, our DFT code and VASP agreed within 0.05 eV on a centre and 1 point on a share nine times in ten, but another choice of orbitals often changes a share by 10 to 60% of itself, and typically moves a centre by 0.1 eV, or by 0.3 for an early metal's d and 0.7 for a metal's p."}, "notes": ["Our DFT code projects the states on free atoms' orbitals, made orthogonal by Löwdin's method, and our own script averages over energy, so counts and shares are approximate.", "A shell's centre is the mean energy of the middle 80% of its filled states, over all its element's atoms, and its marks are the means around their 10% and 90% points. Its count includes its share of the bonds, so a formally empty shell has one too.", "Energies are from the Fermi level, and states are counted down to −12 eV, or −17 for Y 4d and Hf 5d. A shell may have gaps between its marks, so its centre is a mean and needn't be a level. Weight in a distant band can pull a mark far out, and the centre too.", "Densities of states are of both spins, and are converged to about 5%, except beside narrow peaks and in dips. Those at the Fermi level are averaged over about 0.1 eV, so beside a steep edge they take in its tail.", "The rest of the states lies in shells that aren't named, such as most elements' outer s, or in no orbital, as between the atoms. Most metals' empty p shells aren't projected on, so their neighbours' counts and shares take in part of that weight.", "The d shell of Y is wide enough to take in part of the neighbours' states, so its weight in the filled states and at the Fermi level can be too high.", "These states are calculated without spin–orbit coupling, which would split Hf 5d and Ir 5d."], "structure": {"cell": {"a": 3.312, "c": 17.715}, "sites": [["Y", "2g", 0, 0, 0.1971], ["Y", "2g", 0, 0, 0.399], ["Hf", "1a", 0, 0, 0], ["Ir", "1d", 0.5, 0.5, 0.5], ["Ir", "2h", 0.5, 0.5, 0.0863], ["Ir", "2h", 0.5, 0.5, 0.2959]], "relaxed_in": "r²SCAN", "starting_structure": "a calculated one from the Alexandria database"}, "values": {"filled_shells": {"Y 4d": {"electrons_per_atom": 2.1, "centre_eV": -2.85, "lower_mark_eV": -4.6, "upper_mark_eV": -0.9}, "Hf 5d": {"electrons_per_atom": 2.9, "centre_eV": -3.7, "lower_mark_eV": -5.4, "upper_mark_eV": -1.3}, "Ir 5d": {"electrons_per_atom": 8.1, "centre_eV": -2.72, "lower_mark_eV": -4.2, "upper_mark_eV": -1.4}}, "states_at_the_fermi_level_per_eV_per_atom": 0.36, "mean_states_per_eV_per_atom_in_ranges_from_the_fermi_level": {"−1.5 to 0 eV": 0.48, "−0.3 to 0 eV": 0.39, "0 to 0.3 eV": 0.35, "0 to 1.5 eV": 0.6}, "shares_at_the_fermi_level_percent": {"Ir 5d": 50, "Y 4d": 19, "Hf 5d": 10, "the rest": 20}, "states_at_the_fermi_level_per_eV_per_atom_of_its_element": {"Y 4d": 0.17, "Hf 5d": 0.37, "Ir 5d": 0.35}}, "ground_state": {"method": "r²SCAN", "program": "our DFT code", "energy_above_hull_meV_per_atom": 3, "magnetic_order": "none"}, "notes_on_the_results": {"notes": ["Within 1.5 eV of the Fermi level the density of states, per eV and atom and averaged over about 0.1 eV, is highest (0.94) at the lower end of that range. Within 1.5 eV of the Fermi level it is lowest (0.32) at −0.60 eV."]}, "run_times": {"this_property": ["Our DFT code, r²SCAN single point with density of states (10 atoms, 363 k-points, 1,600-point k-mesh for the density of states): 27 s on 16 vCPUs (AMD EPYC)."]}}